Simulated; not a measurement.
{"formula": "Ag2BeGeSe4", "space_group": "I-4", "property": "infrared spectrum", "method": {"name": "r²SCAN, from the harmonic vibrations at Γ and the Born charges", "program": "dft", "known_error": "In our tests of r²SCAN on 200 measured infrared and Raman lines of 41 crystals, half of the frequencies were within 1.6% and nine in ten within 7%, soft ones worst, but no intensity was compared with a measurement."}, "notes": ["By symmetry, the optical modes are 3A, seen in Raman spectra alone; and 6B + 6E, seen in both Raman and infrared spectra.", "The lines are at their harmonic, transverse frequencies. Stability away from Γ wasn't calculated. Only some are described one by one, mostly the strongest. Intensities are areas, averaged over directions and for a mole of the formula as it's written. A relative one has the largest as 100. Brackets give the direction of the field that is absorbed. Only the main shares of the kinetic energy are given. A line with no motion named may still stretch bonds.", "The remaining notes are on the crystal's structure and ground state.", "r²SCAN puts Cu's and Ag's filled d levels too high, so such a compound's gap is typically 0.6 to 1.1 eV too narrow, and can close."], "structure": {"cell": {"a": 5.936, "c": 10.445}, "sites": [["Ag", "2a", 0, 0, 0], ["Ag", "2c", 0, 0.5, 0.25], ["Be", "2b", 0, 0, 0.5], ["Ge", "2d", 0, 0.5, 0.75], ["Se", "8g", 0.2023, 0.2414, 0.6182]], "relaxed_in": "r²SCAN", "starting_structure": "a calculated one from the Alexandria database"}, "values": {"infrared_active_lines": 12, "strongest_line_cm-1": 463, "its_intensity_km_per_mol": 907, "total_intensity_km_per_mol": 1994, "highest_polar_longitudinal_frequency_cm-1": 480, "lines": [{"frequency_cm-1": 26, "symmetry": "E (⊥ c)", "relative_intensity": 0, "raman_active": true, "kinetic_energy": "Ag 66%, Se 32%"}, {"frequency_cm-1": 94, "symmetry": "E (⊥ c)", "relative_intensity": 4, "raman_active": true, "kinetic_energy": "Ag 48%, Se 33%, Ge 17%"}, {"frequency_cm-1": 149, "symmetry": "E (⊥ c)", "relative_intensity": 8, "raman_active": true, "kinetic_energy": "Se 69%, Ag 19%"}, {"frequency_cm-1": 152, "symmetry": "B (∥ c)", "relative_intensity": 9, "raman_active": true, "kinetic_energy": "Se 76%"}, {"frequency_cm-1": 155, "symmetry": "E (⊥ c)", "relative_intensity": 3, "raman_active": true, "kinetic_energy": "Se 65%, Ag 32%"}, {"frequency_cm-1": 261, "symmetry": "E (⊥ c)", "relative_intensity": 35, "raman_active": true, "kinetic_energy": "Ge 57%, Se 43%", "motion": "stretches Ge–Se"}, {"frequency_cm-1": 261, "symmetry": "B (∥ c)", "relative_intensity": 21, "raman_active": true, "kinetic_energy": "Ge 56%, Se 44%", "motion": "stretches Ge–Se"}, {"frequency_cm-1": 426, "symmetry": "B (∥ c)", "relative_intensity": 39, "raman_active": true, "kinetic_energy": "Be 93%", "motion": "stretches Be–Se"}, {"frequency_cm-1": 463, "symmetry": "E (⊥ c)", "relative_intensity": 100, "raman_active": true, "kinetic_energy": "Be 94%", "motion": "stretches Be–Se"}], "all_absorbing_lines_cm-1": [26, 55, 63, 94, 149, 152, 155, 176, 261, 261, 426, 463], "their_relative_intensities": [0, 0, 0, 4, 8, 9, 3, 0, 35, 21, 39, 100]}, "ground_state": {"method": "r²SCAN", "program": "dft", "energy_above_hull_meV_per_atom": 8, "magnetic_order": "none"}, "notes_on_the_results": {"notes": ["The Born charges, as means over directions and each element's atoms, are 1.18 for Ag, 1.81 for Be, 2.79 for Ge and −1.74 for Se."]}, "run_times": {"this_property": ["r²SCAN DFPT Γ-point phonons, permittivity and Born charges with their ground state (8 atoms, 128 k-points, 864-point k-mesh for the field's response in a reduced basis): 6.1 min on 16 vCPUs (AMD EPYC)."]}}